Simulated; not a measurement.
{"formula": "CrPdPt2", "space_group": "P4/mmm", "property": "Bader charges", "method": {"name": "r²SCAN, with Bader's analysis of the density", "program": "our DFT code", "known_error": "In our tests on over 100 crystals, our DFT code's and VASP's mean charges of an element differed by 0.01 e in the median, and by about 0.3 e at most, in perchlorates, where our DFT code's match a calculation with all the electrons."}, "notes": ["A Bader charge is not an oxidation state: in a salt it's usually smaller, and in an alloy it also counts how the atoms share the space.", "Our own script averages the atoms' charges, and gives any maximum of the density on a bond between two like atoms of a non-metal or metalloid to those atoms.", "Electrons between the atoms, as in an electride, count as an atom's unless the density has a maximum there.", "The values leave out spin–orbit coupling.", "The remaining notes are on the crystal's structure and ground state.", "r²SCAN puts the magnetic metals Cr, Fe and Co too low in energy beside many of their compounds, so one that has been made can seem unstable, most of all where that element is among its competing phases.", "r²SCAN can give a metal moments that are too large, or that the real one lacks, and can choose the wrong order."], "values": {"mean_charges_e": {"Cr": 1.15, "Pd": -0.13, "Pt": -0.51}, "mean_basin_volumes_Å3": {"Cr": 9.8, "Pd": 14.7, "Pt": 17.4}}, "structure": {"cell": {"a": 3.898, "c": 3.904}, "sites": [["Cr", "1a", 0, 0, 0], ["Pd", "1c", 0.5, 0.5, 0], ["Pt", "2e", 0, 0.5, 0.5]], "relaxed_in": "r²SCAN", "starting_structure": "a calculated one from the Alexandria database"}, "ground_state": {"method": "r²SCAN", "program": "our DFT code", "energy_above_hull_meV_per_atom": 24, "magnetic_order": "antiferromagnetic"}, "run_times": {"this_property": ["Our DFT code, r²SCAN single point with Bader charges (8 atoms, 9×9×9 k-mesh, spin-polarised): 57 s on 4 vCPUs (AMD EPYC)."]}}